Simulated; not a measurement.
{"formula": "BiNiRhO6", "space_group": "P4_2nm", "property": "infrared spectrum", "method": {"name": "r²SCAN+U (U = 2.4 eV on Ni), from the harmonic vibrations at Γ and the Born charges, with those charges from Berry phases, and with the electronic permittivity in PBEsol+U (U = 6.2 eV on Ni and 3.5 eV on Rh)", "program": "dft", "known_error": "In our tests of r²SCAN on 200 measured infrared and Raman lines of 41 crystals, half of the frequencies were within 1.6% and nine in ten within 7%, soft ones worst, but no intensity was compared with a measurement; none of those tests was on a magnet."}, "notes": ["By symmetry, the optical modes are 3B1 + 9B2, seen in Raman spectra alone; 8A1 + 14E, seen in both Raman and infrared spectra; and 3A2, seen in neither.", "Only a few kinds of bond are examined in naming a mode's motion, so it may also stretch others.", "The lines are at their harmonic, transverse frequencies. Stability away from Γ wasn't calculated. Intensities are areas, averaged over directions and for a mole of the formula as it's written. A relative one has the largest as 100, and is null where symmetry forbids the line. Brackets give the direction of the field that is absorbed. Only the main shares of the kinetic energy are given.", "r²SCAN can greatly overstate the polar distortion of a salt of Pb or Bi, and the frequencies and the static permittivity may then be well off.", "The values leave out spin–orbit coupling.", "The remaining notes are on the crystal's structure and ground state.", "The magnetic orders were compared without spin–orbit coupling, which is strong on Rh, and can change which is lowest.", "r²SCAN+U can choose the wrong magnetic order, or give one to a crystal that really has none."], "caution": "Some of these results are doubtful; see the notes after them.", "structure": {"cell": {"a": 4.659, "c": 9.504}, "sites": [["Bi", "2a", 0, 0, 0], ["Ni", "2a", 0, 0, 0.3312], ["Rh", "2a", 0, 0, 0.6675], ["O", "4c", 0.1818, 0.1818, 0.5024], ["O", "4c", 0.1952, 0.1952, 0.8199], ["O", "4c", 0.207, 0.207, 0.1712]], "relaxed_in": "r²SCAN+U (U = 2.4 eV on Ni)", "starting_structure": "a calculated one from the Alexandria database"}, "values": {"infrared_active_lines": 22, "strongest_line_cm-1": 512, "its_intensity_km_per_mol": 2905, "total_intensity_km_per_mol": 11582, "highest_polar_longitudinal_frequency_cm-1": 694, "lines": [{"frequency_cm-1": 71, "symmetry": "E (⊥ c)", "relative_intensity": 3, "raman_active": true, "kinetic_energy": "Bi 83%"}, {"frequency_cm-1": 76, "symmetry": "B1", "relative_intensity": null, "raman_active": true, "kinetic_energy": "O 100%"}, {"frequency_cm-1": 136, "symmetry": "E (⊥ c)", "relative_intensity": 10, "raman_active": true, "kinetic_energy": "O 37%, Rh 30%, Ni 17%"}, {"frequency_cm-1": 138, "symmetry": "B2", "relative_intensity": null, "raman_active": true, "kinetic_energy": "Bi 75%"}, {"frequency_cm-1": 160, "symmetry": "A2", "relative_intensity": null, "raman_active": false, "kinetic_energy": "O 100%"}, {"frequency_cm-1": 161, "symmetry": "E (⊥ c)", "relative_intensity": 8, "raman_active": true, "kinetic_energy": "Ni 34%, Bi 28%, O 23%"}, {"frequency_cm-1": 222, "symmetry": "A1 (∥ c)", "relative_intensity": 8, "raman_active": true, "kinetic_energy": "Bi 52%, Ni 23%"}, {"frequency_cm-1": 223, "symmetry": "E (⊥ c)", "relative_intensity": 0, "raman_active": true, "kinetic_energy": "O 45%, Ni 43%"}, {"frequency_cm-1": 228, "symmetry": "B2", "relative_intensity": null, "raman_active": true, "kinetic_energy": "Rh 56%, O 22%, Bi 17%"}, {"frequency_cm-1": 234, "symmetry": "E (⊥ c)", "relative_intensity": 8, "raman_active": true, "kinetic_energy": "Ni 57%, O 28%"}, {"frequency_cm-1": 248, "symmetry": "B2", "relative_intensity": null, "raman_active": true, "kinetic_energy": "Ni 76%"}, {"frequency_cm-1": 249, "symmetry": "A2", "relative_intensity": null, "raman_active": false, "kinetic_energy": "O 100%"}, {"frequency_cm-1": 265, "symmetry": "E (⊥ c)", "relative_intensity": 1, "raman_active": true, "kinetic_energy": "O 76%"}, {"frequency_cm-1": 277, "symmetry": "E (⊥ c)", "relative_intensity": 7, "raman_active": true, "kinetic_energy": "O 42%, Rh 41%"}, {"frequency_cm-1": 295, "symmetry": "A1 (∥ c)", "relative_intensity": 2, "raman_active": true, "kinetic_energy": "Ni 60%, Rh 34%"}, {"frequency_cm-1": 307, "symmetry": "B1", "relative_intensity": null, "raman_active": true, "kinetic_energy": "O 100%"}, {"frequency_cm-1": 317, "symmetry": "E (⊥ c)", "relative_intensity": 52, "raman_active": true, "kinetic_energy": "O 55%, Rh 40%"}, {"frequency_cm-1": 327, "symmetry": "B1", "relative_intensity": null, "raman_active": true, "kinetic_energy": "O 100%"}, {"frequency_cm-1": 349, "symmetry": "A2", "relative_intensity": null, "raman_active": false, "kinetic_energy": "O 100%"}, {"frequency_cm-1": 448, "symmetry": "E (⊥ c)", "relative_intensity": 0, "raman_active": true, "kinetic_energy": "O 95%", "motion": "stretches Ni–O"}, {"frequency_cm-1": 466, "symmetry": "E (⊥ c)", "relative_intensity": 18, "raman_active": true, "kinetic_energy": "O 95%"}, {"frequency_cm-1": 479, "symmetry": "A1 (∥ c)", "relative_intensity": 89, "raman_active": true, "kinetic_energy": "O 69%, Rh 27%", "motion": "stretches Rh–O"}, {"frequency_cm-1": 485, "symmetry": "E (⊥ c)", "relative_intensity": 5, "raman_active": true, "kinetic_energy": "O 94%", "motion": "stretches Ni–O and Rh–O"}, {"frequency_cm-1": 496, "symmetry": "B2", "relative_intensity": null, "raman_active": true, "kinetic_energy": "O 96%"}, {"frequency_cm-1": 500, "symmetry": "A1 (∥ c)", "relative_intensity": 0, "raman_active": true, "kinetic_energy": "O 99%", "motion": "stretches Ni–O"}, {"frequency_cm-1": 510, "symmetry": "B2", "relative_intensity": null, "raman_active": true, "kinetic_energy": "O 90%", "motion": "stretches Ni–O"}, {"frequency_cm-1": 512, "symmetry": "E (⊥ c)", "relative_intensity": 100, "raman_active": true, "kinetic_energy": "O 98%", "motion": "stretches Rh–O"}, {"frequency_cm-1": 520, "symmetry": "A1 (∥ c)", "relative_intensity": 6, "raman_active": true, "kinetic_energy": "O 98%", "motion": "stretches Rh–O and Ni–O"}, {"frequency_cm-1": 570, "symmetry": "E (⊥ c)", "relative_intensity": 32, "raman_active": true, "kinetic_energy": "O 97%", "motion": "stretches Rh–O"}, {"frequency_cm-1": 579, "symmetry": "B2", "relative_intensity": null, "raman_active": true, "kinetic_energy": "O 84%, Rh 16%", "motion": "stretches Rh–O"}, {"frequency_cm-1": 585, "symmetry": "A1 (∥ c)", "relative_intensity": 0, "raman_active": true, "kinetic_energy": "O 99%"}, {"frequency_cm-1": 591, "symmetry": "B2", "relative_intensity": null, "raman_active": true, "kinetic_energy": "O 93%"}, {"frequency_cm-1": 610, "symmetry": "E (⊥ c)", "relative_intensity": 32, "raman_active": true, "kinetic_energy": "O 88%", "motion": "stretches Ni–O and Rh–O"}, {"frequency_cm-1": 638, "symmetry": "A1 (∥ c)", "relative_intensity": 8, "raman_active": true, "kinetic_energy": "O 99%", "motion": "stretches Ni–O"}, {"frequency_cm-1": 639, "symmetry": "B2", "relative_intensity": null, "raman_active": true, "kinetic_energy": "O 97%", "motion": "stretches Ni–O and Rh–O"}, {"frequency_cm-1": 683, "symmetry": "A1 (∥ c)", "relative_intensity": 9, "raman_active": true, "kinetic_energy": "O 100%", "motion": "stretches Rh–O"}, {"frequency_cm-1": 695, "symmetry": "B2", "relative_intensity": null, "raman_active": true, "kinetic_energy": "O 100%", "motion": "stretches Rh–O"}]}, "ground_state": {"method": "r²SCAN+U", "program": "dft", "energy_above_hull_meV_per_atom": 55, "magnetic_order": "antiferromagnetic"}, "notes_on_the_results": {"notes": ["HSE06 gave no electronic permittivity. The response to a field didn't converge with the k-points of our usual mesh, and no finer one was run. So PBEsol stood in for HSE06, with a U of 6.2 eV on Ni and 3.5 eV on Rh. In our tests PBEsol+U's value was 8 to 34% above HSE06's in seven magnets, and 81% in one with a narrow gap, so it doesn't compare well with another crystal's in HSE06.", "The second strongest line, at 479 cm⁻¹, is 89% as strong as the strongest, so a small error could make them change places.", "The Born charges, as means over directions and each element's atoms, are 6.28 for Bi, 1.88 for Ni, 6.45 for Rh and −2.43 for O. A line's dipole needn't follow from the mean Born charges, since their principal values run from 4.55 to 9.01 for Rh and from −5.67 to −0.95 for O.", "The remaining notes are on the crystal's structure and ground state.", "The ground state's band edges weren't searched for again with spin–orbit coupling, so its gap with that may be too wide.", "The crystal has moments on Rh, which has no U, and in our tests on such compounds the gap in r²SCAN+U was typically a third of HSE06's."]}, "run_times": {"this_property": ["r²SCAN+U finite-difference Γ-point phonons with their ground state (36 atoms, 100 k-points, spin-polarised): 13 min on 16 vCPUs (AMD EPYC).", "r²SCAN+U single point with Berry-phase polarisation, 22 runs (36 atoms, 6×6×6 k-mesh, spin-polarised): 69 s to 9.3 min each on 16 vCPUs, summing to 92 min.", "HSE06 single point (36 atoms, 32 k-points, spin-polarised): 11 min on 16 vCPUs (Intel Xeon).", "HSE06 DFPT permittivity and Born charges with their ground state (36 atoms, 32 k-points, spin-polarised): 2.8 h on 32 vCPUs (Intel Xeon).", "PBEsol+U single point, 6 runs (36 atoms, 32 k-points, spin-polarised): 39 to 72 s each on 4 vCPUs (Intel Xeon), summing to 5.4 min.", "PBEsol+U single point (36 atoms, 100 k-points, spin-polarised): 20 s on 16 vCPUs (AMD EPYC).", "PBEsol+U search for the lowest filling of the orbitals (36 atoms, 9 k-points, spin-polarised, light settings): 1.7 min on 4 vCPUs (Intel Xeon).", "PBEsol+U single point with band energies, 2 runs (36 atoms, 100 k-points, spin-polarised): 57 s (bands at 35 k-points) and 60 s (bands at 27 k-points) on 16 vCPUs (Intel Xeon).", "PBEsol+U DFPT permittivity and Born charges with their ground state (36 atoms, 100 k-points, further k-points of its own for the field's response, spin-polarised): 4.1 min on 16 vCPUs (Intel Xeon).", "Together these used 121 vCPU-hours."]}}